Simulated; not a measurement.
{"formula": "SrCr2O4", "space_group": "Pmmn", "property": "dielectric response", "method": {"name": "r²SCAN+U (U = 1 eV on Cr) finite displacements for the vibrations and the Born charges, by forces and Berry phases, and HSE06 perturbation theory for the electronic permittivity, at 0 K, in its magnetic order and averaged over that order's domains", "program": "dft", "known_error": "In our tests of this method on magnetic insulators in which HSE06 gave a value, most of them with a U, the electronic permittivity was typically 5% from the measured one (12 crystals, whose mean errors reached 10%), and the static one typically 7% (15, many measured at room temperature, whose mean errors reached 21%)."}, "notes": ["The indices and the reflectance, at normal incidence, hold well below the gap and above the vibrations, and the polarisability is by Clausius and Mossotti's relation. A single permittivity is a mean over directions, and the single index and the reflectance follow from the mean electronic permittivity. The principal indices are listed lowest first, and the birefringence is their spread.", "Tensors have x along a and y in the plane of a and b, and a Born tensor is that of the atom at its site's listed position, with a row for each direction of the field. An element's sites are numbered in the structure's order.", "The listed frequencies are harmonic, at Γ and transverse, with each degenerate set given once. Stability away from Γ wasn't calculated.", "The remaining notes are on the crystal's structure and ground state.", "In our tests on oxides, the gap in r²SCAN with a U missed measured ones by 0.5 eV on average, and was about as often too wide as too narrow.", "r²SCAN+U can choose the wrong magnetic order, or give one to a crystal that really has none."], "caution": "Some of these results are doubtful; see the notes after them.", "values": {"static_permittivity": 9.56, "electronic_permittivity": 3.94, "ionic_permittivity": 5.62, "refractive_index": 1.98, "principal_refractive_indices": [1.859, 2.039, 2.048], "birefringence": 0.19, "reflectance_below_the_gap": 0.109, "electronic_polarisability_Å3_per_formula_unit": 10.4, "static_permittivity_tensor": [[10.8, 0, 0], [0, 7.96, 0], [0, 0, 9.88]], "electronic_permittivity_tensor": [[4.16, 0, 0], [0, 3.45, 0], [0, 0, 4.2]], "born_charges_e": [{"site": "Sr1", "mean": 2.69, "tensor": [[1.99, 0, 0], [0, 3.95, 0], [0, 0, 2.13]]}, {"site": "Sr2", "mean": 2.67, "tensor": [[2.02, 0, 0], [0, 3.92, 0], [0, 0, 2.07]]}, {"site": "Cr1", "mean": 2.84, "tensor": [[3.63, 0.04, 0.12], [0.03, 1.4, 0.06], [0.16, -0.03, 3.49]]}, {"site": "Cr2", "mean": 2.84, "tensor": [[3.41, 0, 0], [0, 1.5, -0.02], [0, 0.08, 3.62]]}, {"site": "O1", "mean": -2.1, "tensor": [[-2.21, 0, 0], [0, -1.63, -0.29], [0, -0.26, -2.45]]}, {"site": "O2", "mean": -2.1, "tensor": [[-2.25, 0, 0], [0, -1.61, -0.24], [0, -0.22, -2.45]]}, {"site": "O3", "mean": -2.08, "tensor": [[-2.29, 0.05, 0.11], [-0.01, -1.8, 0], [0.12, 0, -2.16]]}], "infrared_active_frequencies_cm-1": [75, 102, 128, 137, 139, 166, 183, 234, 241, 258, 263, 264, 294, 340, 341, 380, 382, 410, 437, 446, 450, 452, 461, 470, 471, 481, 490, 495, 528, 534, 536, 558, 563, 585, 601, 667], "permittivity_that_each_adds": [0.0, 0.69, 0.18, 0.14, 0.0, 0.03, 0.0, 0.88, 0.0, 0.01, 0.2, 0.01, 0.0, 0.0, 0.0, 0.0, 0.05, 0.05, 0.23, 0.0, 0.02, 1.23, 0.01, 0.0, 1.23, 0.01, 0.06, 0.0, 0.09, 0.0, 0.0, 0.22, 0.13, 0.0, 0.14, 0.0], "other_optical_frequencies_cm-1": [51, 83, 102, 145, 150, 156, 228, 232, 254, 255, 270, 294, 295, 296, 324, 325, 407, 408, 416, 419, 422, 429, 429, 434, 435, 438, 449, 455, 457, 462, 463, 465, 467, 470, 480, 484, 495, 516, 531, 571, 573, 593, 596, 607, 608], "highest_polar_longitudinal_frequency_cm-1": 696}, "structure": {"origin_choice": 2, "cell": {"a": 5.88, "b": 11.648, "c": 5.133}, "sites": [["Sr", "2a", 0.25, 0.25, 0.1387], ["Sr", "2b", 0.25, 0.75, 0.4557], ["Cr", "4c", 0, 0, 0], ["Cr", "4e", 0.25, 0.0068, 0.5036], ["O", "4e", 0.25, 0.0915, 0.8346], ["O", "4e", 0.25, 0.5849, 0.1731], ["O", "8g", 0.003, 0.594, 0.6662]], "relaxed_in": "r²SCAN+U (U = 1 eV on Cr)", "starting_structure": "a measured one from the Crystallography Open Database"}, "ground_state": {"method": "r²SCAN+U", "program": "dft", "energy_above_hull_meV_per_atom": 0, "magnetic_order": "antiferromagnetic"}, "notes_on_the_results": {"notes": ["Perturbation theory here doesn't take r²SCAN with spin, so the electronic permittivity is HSE06's, on the same structure. The field's k-mesh was a little too coarse. So HSE06's response is corrected by half of the change that PBEsol+U shows from that mesh to a converged one, since HSE06's electronic permittivity changed by about that share in our tests. Uncorrected, the mean electronic permittivity is 3.90.", "Of the 5.62 that the ions add to the mean permittivity, 1.23 comes from the vibration at 452 cm⁻¹ (kinetic energy 67% O and 33% Cr), 1.23 from that at 471 cm⁻¹ (68% O and 32% Cr) and 0.88 from that at 234 cm⁻¹ (52% Sr, 30% Cr and 18% O). The lowest vibration that adds 0.1 or more is at 102 cm⁻¹ (65% Sr, 24% Cr and 11% O), and adds 0.69. The polar vibrations' mean frequency, weighted by what each adds and taken over inverse squares, is 216 cm⁻¹.", "The lowest optical vibration's kinetic energy is 64% Cr and 36% O, and the highest one's 72% O and 28% Cr.", "The structure's symmetry forbids piezoelectricity.", "For comparison, the crystal was relaxed again and calculated wholly in PBEsol, with a U of 2.8 eV on Cr. Its volume there is 1.2% smaller. That gives a mean electronic permittivity of 4.61 and a static one of 10.2, with the lowest vibration at 52 cm⁻¹. That relaxation, and any run in PBEsol with phonons or Berry phases, count in this record's times, but not in its values.", "The remaining notes are on the crystal's structure and ground state.", "In its magnetic order, a distortion shifts atoms by up to 0.04 Å, which is averaged out in the structure that is given."]}, "run_times": {"this_property": ["r²SCAN+U finite-difference Γ-point phonons with their ground state (28 atoms, 24 k-points, spin-polarised): 48 min on 16 vCPUs (AMD EPYC).", "r²SCAN+U single point with Berry-phase polarisation, 43 runs (28 atoms, 40 k-points, spin-polarised): 81 s to 3.2 min each on 16 vCPUs, summing to 85 min.", "HSE06 single point (28 atoms, 8 k-points, spin-polarised): 39 s on 16 vCPUs (AMD EPYC).", "HSE06 DFPT permittivity and Born charges with their ground state (28 atoms, 8 k-points, spin-polarised): 27 min on 16 vCPUs (AMD EPYC).", "PBEsol+U single point (28 atoms, 24 k-points, spin-polarised): 41 s on 4 vCPUs (AMD EPYC).", "PBEsol+U single point, 2 runs (28 atoms, 120 k-points, spin-polarised): 39 to 41 s each on 16 vCPUs (AMD EPYC).", "PBEsol+U single point with band energies, 6 runs (28 atoms, 120 k-points, spin-polarised): from 38 s (bands at 29 k-points) to 85 s (bands at 77 k-points) on 16 vCPUs (AMD EPYC), summing to 6.0 min.", "PBEsol+U DFPT permittivity and Born charges with their ground state, 2 runs (28 atoms, spin-polarised): 1.7 min (8 k-points) and 8.7 min (48 k-points) on 16 vCPUs (AMD EPYC).", "PBEsol+U relaxation (28 atoms, 24 k-points, spin-polarised, 5 steps): 24 s on 16 vCPUs (AMD EPYC).", "PBEsol+U DFPT Γ-point phonons, permittivity and Born charges with their ground state (28 atoms, 48 k-points, spin-polarised): 70 min on 16 vCPUs (AMD EPYC).", "Together these used 67 vCPU-hours."]}}